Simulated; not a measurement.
{"material": "amorphous Ta₀.₉Be₀.₁O₂.₀₁N₀.₂₂ on monolayer WSe₂", "family": "amorphous insulators on monolayer channels", "design": {"channel": "WSe2", "host": "Ta", "guest": "Be", "share": 0.1, "nitrogen": 0.1}, "what": "one periodic stack of amorphous Ta₀.₉Be₀.₁O₂.₀₁N₀.₂₂ and monolayer WSe₂, with two interfaces", "formula": "Be4Ta35W12H8N9O82Se24", "method": "A stack is periodic, with one perfect trigonal prismatic sheet of 12 formula units between the two faces of a film of the insulator. The film was melted and quenched alone by the learned potential PET-MAD, with every mass set to 25 u, and four hydrogens on each face, which extra anions balance (two H₂O in an oxide). Restraints kept it within 21 Å, the anions apart, and each hydrogen on an anion near its face. That potential, with D3's dispersion, laid the sheet on the film and set the stack's height. Then r²SCAN+rVV10 relaxed its atoms for up to about eight steps at Γ, and r²SCAN at one other k-point lined up the sheet and the film's middle by the potentials at their atoms. The insulator's edges are medians over 6 cells of the glass alone, which PET-MAD quenched and r²SCAN relaxed. They are from PBE0 with 1/ε∞ of exact exchange, in one snapshot of PET-MAD's zero-point and 300 K vibrations. The sheet is cut from the 2H crystal, as r²SCAN+rVV10 relaxes that. Its edges are the free sheet's in HSE06, each moved as spin–orbit coupling moves r²SCAN's. The code is our DFT code, but for the crystal, the spin–orbit shifts and the glass's ε∞, which are VASP's.", "check_against_measurements": {"summary": "This method failed its check, against 20 barriers for holes by photoemission on MoS₂ and WS₂ of one or more layers. A change of insulator was 1.31 eV off (root mean square), where 0.5 was allowed and predicting no change gives 1.28. The values were 1.0 eV off, and the worst, one each of TiO₂ and ZnO, 2.5 eV. Three changes of channel on silica were 0.95 eV off, against 0.57. Six conduction edges by internal photoemission were from 0.4 eV too low to 1.4 eV too high. These figures are from before hydrogen was tethered to the anions in the melt. The channel's gap, which the barrier for electrons subtracts, is unchecked, as are the density, the permittivity and the bonds.", "properties": {}}, "caveats": ["The barriers rest on the dipoles of the film's faces, which the potential and the assumed amount of hydrogen set, and the standard errors leave that out. The potential feels no long-range field, and nothing keeps a film unpolarised. So a stack's barriers are for the film's middle, between faces whose own can differ by 2 eV. An insulator that is grown on a sheet may meet it quite differently, and its screening of the sheet's gap isn't included.", "A stack has a gap if r²SCAN gives it over 0.3 eV at its one k-point. The others are averaged in, and the mean is unsound if they are the majority.", "By our own rule, a cell is partly crystallised if its cations' strongest Bragg peak is over half a perfect crystal's. Glassy ones have 0.15 to 0.4 of it, and some lie between.", "The hybrid's gaps of these glasses can miss those of real films by about 2 eV either way. Silica's is 9.9 eV against a measured 8.9 (Afanas'ev and Stesmans, 2000).", "The quick quench leaves defects in some films, such as molecules of water, or silicon with under four anions."], "this_stack": {"electron_barrier_ev": 0.122, "hole_barrier_ev": 2.795, "r2scan_gap_at_one_k_point_ev": 1.658}, "mean_of_all_stacks": {"electron_barrier_ev": 0.131, "hole_barrier_ev": 2.779, "percent_with_a_gap": 100.0}, "partly_crystallised": false, "strongest_bragg_peak_of_the_cations": 0.258, "closest_pair_across_without_hydrogen": {"atoms": "Se–O", "angstrom": 3.05}, "hydrogens_on_no_anion": 0, "oxygens_with_two_or_more_hydrogens": 0, "quench_ps": 13.8, "structure_from_learned_potential": {"lattice_angstrom": [[11.424, 0.0, 0.0], [-5.712, 9.894, 0.0], [0.0, 0.0, 27.507]], "sites_fractional": [["W", 0.1537, 0.645, 0.0621], ["Se", 0.8204, 0.3133, 0.0026], ["Se", 0.8217, 0.3131, 0.1234], ["W", 0.3202, 0.9787, 0.0627], ["Se", 0.9864, 0.6456, 0.0027], ["Se", 0.9892, 0.6472, 0.1234], ["W", 0.1537, 0.146, 0.0624], ["Se", 0.8213, 0.813, 0.0023], ["Se", 0.8213, 0.8137, 0.1235], ["W", 0.321, 0.4789, 0.0622], ["Se", 0.9875, 0.1462, 0.0018], ["Se", 0.9877, 0.1462, 0.123], ["W", 0.4895, 0.8125, 0.0617], ["Se", 0.1542, 0.4787, 0.0017], ["Se", 0.1547, 0.4799, 0.1228], ["W", 0.4876, 0.3126, 0.0632], ["Se", 0.1533, 0.9784, 0.0023], ["Se", 0.1545, 0.9799, 0.1227], ["W", 0.6548, 0.6469, 0.0629], ["Se", 0.3218, 0.3116, 0.0019], ["Se", 0.3203, 0.3124, 0.1231], ["W", 0.8211, 0.9796, 0.0626], ["Se", 0.4885, 0.6451, 0.0016], ["Se", 0.4873, 0.6461, 0.1228], ["W", 0.6548, 0.1459, 0.0632], ["Se", 0.3209, 0.8129, 0.0016], ["Se", 0.3225, 0.8111, 0.1212], ["W", 0.8215, 0.4801, 0.0633], ["Se", 0.4872, 0.1447, 0.0036], ["Se", 0.4866, 0.1449, 0.1235], ["W", 0.9871, 0.8128, 0.063], ["Se", 0.6547, 0.4797, 0.0031], ["Se", 0.6543, 0.48, 0.1236], ["W", 0.9879, 0.3128, 0.0625], ["Se", 0.6557, 0.9811, 0.0019], ["Se", 0.6539, 0.9783, 0.1231], ["N", 0.1971, 0.0114, 0.4635], ["O", 0.8123, 0.6743, 0.5884], ["Ta", 0.1337, 0.2617, 0.7436], ["Ta", 0.4574, 0.644, 0.5959], ["O", 0.6152, 0.6126, 0.7683], ["Ta", 0.2055, 0.6301, 0.4087], ["Ta", 0.4783, 0.4522, 0.8081], ["Ta", 0.552, 0.8209, 0.3807], ["O", 0.8774, 0.8143, 0.8611], ["O", 0.4344, 0.3196, 0.3994], ["O", 0.6788, 0.0622, 0.6684], ["Ta", 0.1489, 0.1379, 0.6163], ["Ta", 0.2707, 0.0847, 0.8416], ["N", 0.1868, 0.2023, 0.6865], ["Ta", 0.6264, 0.1513, 0.3891], ["O", 0.5042, 0.4047, 0.3126], ["Be", 0.4849, 0.6577, 0.4783], ["O", 0.7613, 0.2809, 0.8477], ["O", 0.0016, 0.3797, 0.8147], ["Ta", 0.816, 0.0318, 0.3349], ["O", 0.1076, 0.9045, 0.822], ["N", 0.0052, 0.859, 0.3908], ["O", 0.1761, 0.4461, 0.7447], ["O", 0.5884, 0.6322, 0.6312], ["O", 0.6605, 0.5703, 0.4097], ["Ta", 0.2306, 0.9439, 0.3994], ["N", 0.7589, 0.8555, 0.3657], ["O", 0.3905, 0.0163, 0.8212], ["O", 0.8439, 0.5577, 0.8825], ["Ta", 0.4417, 0.2141, 0.568], ["O", 0.9859, 0.8036, 0.28], ["O", 0.3311, 0.0998, 0.7485], ["O", 0.5879, 0.5204, 0.8691], ["O", 0.2475, 0.1718, 0.5531], ["O", 0.0908, 0.0754, 0.8804], ["O", 0.0747, 0.6338, 0.366], ["O", 0.1573, 0.4163, 0.5208], ["O", 0.3518, 0.0114, 0.5454], ["Ta", 0.6757, 0.531, 0.6413], ["N", 0.4678, 0.8462, 0.7624], ["O", 0.3124, 0.4726, 0.598], ["O", 0.6143, 0.9434, 0.3276], ["Ta", 0.8475, 0.6237, 0.528], ["O", 0.3454, 0.1708, 0.6325], ["O", 0.6755, 0.8389, 0.6994], ["O", 0.3942, 0.5614, 0.8133], ["Ta", 0.9849, 0.5431, 0.6319], ["O", 0.0609, 0.5491, 0.4598], ["N", 0.1796, 0.23, 0.4589], ["Ta", 0.8318, 0.2168, 0.7946], ["O", 0.9536, 0.6129, 0.7938], ["O", 0.648, 0.1076, 0.7748], ["O", 0.6169, 0.3923, 0.8018], ["O", 0.0394, 0.5397, 0.6949], ["Ta", 0.6919, 0.3935, 0.862], ["N", 0.2401, 0.8878, 0.2227], ["O", 0.4168, 0.0667, 0.3871], ["O", 0.1864, 0.4525, 0.4012], ["O", 0.506, 0.6419, 0.3537], ["O", 0.2339, 0.812, 0.4439], ["Ta", 0.4632, 0.0223, 0.7592], ["Ta", 0.6629, 0.2108, 0.6579], ["Ta", 0.9869, 0.732, 0.3423], ["O", 0.412, 0.945, 0.692], ["O", 0.3672, 0.2803, 0.8393], ["O", 0.9858, 0.1178, 0.3697], ["Ta", 0.0726, 0.0736, 0.4186], ["Ta", 0.6231, 0.5797, 0.334], ["O", 0.6486, 0.2919, 0.431], ["O", 0.0811, 0.0419, 0.2327], ["O", 0.1235, 0.1374, 0.7947], ["O", 0.0272, 0.9574, 0.6172], ["Ta", 0.0944, 0.5489, 0.5258], ["Ta", 0.7945, 0.7948, 0.4284], ["O", 0.2226, 0.7276, 0.5352], ["O", 0.5711, 0.2882, 0.9108], ["O", 0.0998, 0.4915, 0.5994], ["O", 0.3232, 0.1322, 0.2835], ["O", 0.5455, 0.1955, 0.7066], ["O", 0.4374, 0.2543, 0.4974], ["O", 0.8049, 0.5981, 0.3381], ["O", 0.4389, 0.4854, 0.4689], ["O", 0.1985, 0.8808, 0.331], ["O", 0.6815, 0.4906, 0.5038], ["O", 0.3363, 0.6338, 0.4612], ["O", 0.7901, 0.1778, 0.3627], ["Ta", 0.5624, 0.403, 0.4493], ["O", 0.846, 0.3449, 0.7447], ["Ta", 0.4185, 0.2219, 0.3395], ["O", 0.7883, 0.4079, 0.6423], ["O", 0.0719, 0.2383, 0.5991], ["O", 0.3104, 0.068, 0.9025], ["O", 0.043, 0.7212, 0.6276], ["Be", 0.9931, 0.8113, 0.6008], ["Ta", 0.3769, 0.2375, 0.7026], ["O", 0.3611, 0.7552, 0.3732], ["Ta", 0.3508, 0.6543, 0.7638], ["Ta", 0.2513, 0.4203, 0.4609], ["O", 0.4665, 0.8054, 0.6192], ["O", 0.569, 0.1667, 0.6004], ["Ta", 0.9794, 0.7249, 0.849], ["Ta", 0.7478, 0.7432, 0.7296], ["O", 0.8911, 0.878, 0.7666], ["Ta", 0.1722, 0.9521, 0.2658], ["O", 0.5376, 0.4022, 0.6813], ["O", 0.5591, 0.3897, 0.5856], ["O", 0.8553, 0.0701, 0.8285], ["O", 0.1111, 0.7506, 0.8959], ["Be", 0.1593, 0.3912, 0.5856], ["Ta", 0.9584, 0.986, 0.8244], ["Be", 0.2642, 0.1685, 0.4925], ["O", 0.041, 0.8167, 0.5433], ["O", 0.9487, 0.1853, 0.7441], ["O", 0.9032, 0.9681, 0.4553], ["Ta", 0.0222, 0.5027, 0.7646], ["O", 0.5828, 0.9829, 0.4191], ["O", 0.3595, 0.3553, 0.7512], ["O", 0.6131, 0.7634, 0.4447], ["O", 0.221, 0.107, 0.3715], ["O", 0.8771, 0.7176, 0.4688], ["O", 0.3957, 0.6594, 0.6967], ["N", 0.9261, 0.5202, 0.5506], ["O", 0.1983, 0.6625, 0.7819], ["O", 0.8757, 0.0443, 0.2718], ["N", 0.7996, 0.6465, 0.6883], ["Ta", 0.5164, 0.8581, 0.6858], ["O", 0.5843, 0.2229, 0.3319], ["Ta", 0.2085, 0.8845, 0.511], ["O", 0.6804, 0.676, 0.2749], ["O", 0.5147, 0.6818, 0.5337], ["H", 0.7747, 0.7239, 0.2652], ["H", 0.2866, 0.8519, 0.2015], ["H", 0.9534, 0.0422, 0.2551], ["H", 0.1387, 0.1286, 0.2181], ["H", 0.4783, 0.2097, 0.9091], ["H", 0.1959, 0.8353, 0.8983], ["H", 0.5747, 0.5617, 0.8974], ["H", 0.0819, 0.0318, 0.9113]]}, "structure_after_r2scan": {"lattice_angstrom": [[11.424, 0.0, 0.0], [-5.712, 9.894, 0.0], [0.0, 0.0, 27.507]], "sites_fractional": [["W", 0.133, 0.6127, 0.0546], ["Se", 0.799, 0.2799, 0.9942], ["Se", 0.8004, 0.2796, 0.1158], ["W", 0.2995, 0.9464, 0.055], ["Se", 0.9659, 0.6125, 0.9945], ["Se", 0.9673, 0.6137, 0.1159], ["W", 0.1331, 0.1133, 0.0544], ["Se", 0.7994, 0.7792, 0.9941], ["Se", 0.8005, 0.7805, 0.1161], ["W", 0.2996, 0.4462, 0.0546], ["Se", 0.9657, 0.1128, 0.9939], ["Se", 0.9668, 0.1137, 0.1152], ["W", 0.4672, 0.78, 0.0546], ["Se", 0.1332, 0.4465, 0.9937], ["Se", 0.133, 0.4462, 0.1153], ["W", 0.4664, 0.2792, 0.0552], ["Se", 0.1326, 0.9459, 0.9941], ["Se", 0.1325, 0.9469, 0.1154], ["W", 0.6336, 0.6139, 0.0556], ["Se", 0.3008, 0.2799, 0.9939], ["Se", 0.2992, 0.2795, 0.1155], ["W", 0.7998, 0.9461, 0.0549], ["Se", 0.4673, 0.613, 0.9942], ["Se", 0.4658, 0.613, 0.1156], ["W", 0.6333, 0.1129, 0.0553], ["Se", 0.3001, 0.78, 0.994], ["Se", 0.3002, 0.7791, 0.1149], ["W", 0.8003, 0.4466, 0.0554], ["Se", 0.4666, 0.1121, 0.9951], ["Se", 0.466, 0.1123, 0.1161], ["W", 0.966, 0.7796, 0.055], ["Se", 0.6335, 0.4476, 0.9954], ["Se", 0.6332, 0.4464, 0.1161], ["W", 0.9665, 0.2801, 0.0546], ["Se", 0.6337, 0.947, 0.9941], ["Se", 0.6333, 0.9459, 0.1158], ["N", 0.2142, 0.0258, 0.4662], ["O", 0.8061, 0.6586, 0.5888], ["Ta", 0.1327, 0.27, 0.7421], ["Ta", 0.4332, 0.6196, 0.6111], ["O", 0.5725, 0.6282, 0.7624], ["Ta", 0.2038, 0.6347, 0.4131], ["Ta", 0.4686, 0.4585, 0.8112], ["Ta", 0.5565, 0.8331, 0.3869], ["O", 0.8785, 0.8295, 0.8627], ["O", 0.4692, 0.3481, 0.3998], ["O", 0.6593, 0.0724, 0.6725], ["Ta", 0.1625, 0.1596, 0.6172], ["Ta", 0.2621, 0.0858, 0.8336], ["N", 0.1951, 0.2101, 0.6887], ["Ta", 0.6394, 0.1651, 0.3916], ["O", 0.5089, 0.4146, 0.3127], ["Be", 0.4768, 0.6617, 0.4911], ["O", 0.7682, 0.3075, 0.8378], ["O", 0.9948, 0.3877, 0.8032], ["Ta", 0.8255, 0.04, 0.3399], ["O", 0.0902, 0.9124, 0.8151], ["N", 0.0281, 0.8745, 0.396], ["O", 0.1946, 0.4601, 0.743], ["O", 0.5811, 0.6216, 0.6382], ["O", 0.6766, 0.5955, 0.4196], ["Ta", 0.2455, 0.9587, 0.4003], ["N", 0.7651, 0.8694, 0.3774], ["O", 0.3453, 0.9659, 0.8178], ["O", 0.8405, 0.5708, 0.8795], ["Ta", 0.4602, 0.2324, 0.5745], ["O", 0.9927, 0.8166, 0.2858], ["O", 0.3324, 0.1175, 0.7598], ["O", 0.5758, 0.5204, 0.8735], ["O", 0.2615, 0.1855, 0.5557], ["O", 0.1013, 0.0843, 0.8768], ["O", 0.0799, 0.6388, 0.369], ["O", 0.1721, 0.4187, 0.5251], ["O", 0.3803, 0.035, 0.5466], ["Ta", 0.6925, 0.5413, 0.644], ["N", 0.4876, 0.8435, 0.7583], ["O", 0.3067, 0.4354, 0.6102], ["O", 0.6213, 0.9494, 0.3329], ["Ta", 0.8728, 0.6357, 0.5309], ["O", 0.3555, 0.1847, 0.6362], ["O", 0.6775, 0.8564, 0.6881], ["O", 0.3789, 0.5578, 0.8194], ["Ta", 0.0038, 0.5589, 0.6282], ["O", 0.0696, 0.5721, 0.4661], ["N", 0.1897, 0.2355, 0.4616], ["Ta", 0.8223, 0.2213, 0.7877], ["O", 0.9732, 0.6309, 0.7916], ["O", 0.6305, 0.0995, 0.7845], ["O", 0.6258, 0.4296, 0.7998], ["O", 0.0387, 0.5321, 0.6945], ["Ta", 0.6871, 0.4036, 0.8596], ["N", 0.24, 0.8974, 0.2226], ["O", 0.4342, 0.0782, 0.3865], ["O", 0.1946, 0.4632, 0.4058], ["O", 0.514, 0.6495, 0.3646], ["O", 0.2502, 0.8284, 0.4464], ["Ta", 0.4495, 0.0031, 0.7628], ["Ta", 0.6761, 0.2424, 0.6739], ["Ta", 0.9955, 0.7436, 0.3468], ["O", 0.3848, 0.9265, 0.6969], ["O", 0.3579, 0.2851, 0.8357], ["O", 0.9992, 0.1207, 0.3714], ["Ta", 0.0741, 0.0725, 0.4239], ["Ta", 0.6246, 0.5814, 0.3435], ["O", 0.6606, 0.3002, 0.4346], ["O", 0.0888, 0.053, 0.2363], ["O", 0.1165, 0.1453, 0.7927], ["O", 0.0539, 0.9763, 0.62], ["Ta", 0.1432, 0.5766, 0.528], ["Ta", 0.7784, 0.7988, 0.4396], ["O", 0.2565, 0.7566, 0.5402], ["O", 0.5607, 0.2739, 0.9008], ["O", 0.1442, 0.5236, 0.6021], ["O", 0.3402, 0.1379, 0.2853], ["O", 0.5232, 0.1723, 0.7142], ["O", 0.4521, 0.2697, 0.5002], ["O", 0.8115, 0.6124, 0.3466], ["O", 0.4506, 0.4961, 0.4732], ["O", 0.2085, 0.8882, 0.3336], ["O", 0.72, 0.4899, 0.5037], ["O", 0.3247, 0.6329, 0.4729], ["O", 0.8043, 0.1881, 0.3659], ["Ta", 0.5745, 0.4114, 0.4562], ["O", 0.8037, 0.3132, 0.7298], ["Ta", 0.4331, 0.2345, 0.34], ["O", 0.8074, 0.4396, 0.6415], ["O", 0.0628, 0.2393, 0.6007], ["O", 0.3314, 0.0862, 0.8931], ["O", 0.0625, 0.7369, 0.6338], ["Be", 0.0542, 0.8484, 0.6043], ["Ta", 0.3864, 0.2448, 0.7068], ["O", 0.3659, 0.7599, 0.3804], ["Ta", 0.3796, 0.6535, 0.7589], ["Ta", 0.2629, 0.423, 0.4637], ["O", 0.4566, 0.8045, 0.6175], ["O", 0.5896, 0.2054, 0.6099], ["Ta", 0.9768, 0.7348, 0.848], ["Ta", 0.726, 0.7573, 0.7276], ["O", 0.8627, 0.8852, 0.7684], ["Ta", 0.1797, 0.9631, 0.2675], ["O", 0.5652, 0.388, 0.6838], ["O", 0.5617, 0.4128, 0.5862], ["O", 0.8573, 0.0896, 0.8249], ["O", 0.1173, 0.7677, 0.8901], ["Be", 0.1635, 0.3911, 0.5884], ["Ta", 0.9522, 0.9935, 0.8239], ["Be", 0.2773, 0.1792, 0.4963], ["O", 0.0692, 0.8336, 0.5477], ["O", 0.9494, 0.1981, 0.7377], ["O", 0.9136, 0.984, 0.4603], ["Ta", 0.0559, 0.537, 0.762], ["O", 0.5928, 0.9966, 0.4239], ["O", 0.372, 0.3711, 0.7487], ["O", 0.6043, 0.7732, 0.4572], ["O", 0.246, 0.1257, 0.375], ["O", 0.8849, 0.7468, 0.4792], ["O", 0.3993, 0.6583, 0.6891], ["N", 0.9709, 0.548, 0.5544], ["O", 0.2278, 0.678, 0.7769], ["O", 0.8766, 0.0384, 0.2769], ["N", 0.7948, 0.6636, 0.6936], ["Ta", 0.5147, 0.8752, 0.6793], ["O", 0.6027, 0.2407, 0.3341], ["Ta", 0.2359, 0.9063, 0.513], ["O", 0.6821, 0.6876, 0.2871], ["O", 0.4804, 0.6545, 0.5473], ["H", 0.7753, 0.7398, 0.2767], ["H", 0.2763, 0.8559, 0.1989], ["H", 0.9565, 0.0442, 0.2586], ["H", 0.1241, 0.112, 0.2085], ["H", 0.4593, 0.1916, 0.9], ["H", 0.208, 0.8461, 0.8913], ["H", 0.5491, 0.5441, 0.9037], ["H", 0.1011, 0.0539, 0.9097]]}, "definitions": "The barrier for holes is the channel's valence edge less the insulator's, and that for electrons is the insulator's conduction edge less the channel's. By our own rule, the glass's valence edge passes over one filled level for every 20 anions, which in oxides usually puts it 0.2 to 0.7 eV under the highest, and with nitrogen can put it further. Its conduction edge passes over up to as many empty levels that are spread over fewer than ten atoms.", "run_times": ["r²SCAN and HSE06 on the channel in our DFT code, 2 runs (3 to 12 atoms): 24 to 45 s each on 16 vCPUs (AMD EPYC, Intel Xeon).", "melt, quench and vibrations of the glass with PET-MAD, 6 runs (97 atoms): 979 to 2,559 s each on 4 vCPUs (AMD EPYC, Intel Xeon).", "r²SCAN relaxation of the glass in our DFT code, 6 runs (97 atoms): 176 to 738 s each on 16 vCPUs (AMD EPYC, Intel Xeon).", "levels of the glass in our DFT code, once with HSE06 and twice with dielectric-dependent PBE0, 6 runs (97 atoms): 195 to 451 s each on 16 vCPUs (AMD EPYC).", "melt and quench of the film with PET-MAD, 16 runs (138 atoms): 1,253 to 2,501 s each on 4 vCPUs (AMD EPYC, Intel Xeon).", "relaxation of the sheet on the film with PET-MAD and D3, 16 runs (174 atoms): 424 to 708 s each on 4 vCPUs (AMD EPYC, Intel Xeon).", "r²SCAN+rVV10 relaxation of the stack in our DFT code, 16 runs (174 atoms): 92 to 639 s each on 16 vCPUs (AMD EPYC, Intel Xeon)."]}